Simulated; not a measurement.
{"formula": "Mg3Sb2", "space_group": "P-3m1", "property": "an insulator's quasiparticle gap, as photoemission measures it", "method": {"name": "G₀W₀, starting from the crystal as relaxed in r²SCAN+rVV10", "program": "dft", "settings": {"start": "HSE06"}, "as_run": ["G₀W₀ from HSE06, by the DFT code, on the structure that r²SCAN+rVV10 relaxed in the DFT code, with the screening's full dependence on frequency and without spin–orbit coupling or phonons."], "by_quantity": ["band gap, least direct gap: G₀W₀ from HSE06"], "in_general": "One step of many-body perturbation theory corrects a starting functional's band edges for screened exchange and correlation. Excitons, phonons and spin–orbit coupling, which usually lower absorption edges, are left out. Started from r²SCAN it averaged 0.1 eV above 24 simple solids' measured gaps, and started from HSE06 0.3, scattering by 0.2. From r²SCAN, shallow filled d levels left gaps too narrow, by 1.4 eV in CuCl and 0.5 in ZnO, probably partly because our basis is incomplete. The DFT code calculates the quasiparticle levels. Our own scripts extrapolate them in plane waves and k-points, interpolate the corrections onto the crystal's denser bands, and for heavy atoms may estimate spin–orbit coupling from its effect in r²SCAN."}, "notes": ["G₀W₀ from HSE06, by the DFT code, on the structure that r²SCAN+rVV10 relaxed in the DFT code, with the screening's full dependence on frequency and without spin–orbit coupling or phonons."], "caution": "Some of these results are doubtful; see the notes after them.", "values": {"band_gap_by_G₀W₀_from_HSE06_in_eV": 0.97, "least_direct_gap_by_G₀W₀_from_HSE06_in_eV": 2.1, "excess_of_the_least_direct_gap_over_the_band_gap_by_G₀W₀_from_HSE06_in_eV": 1.14}, "structure": {"cell": {"a": 4.554, "c": 7.216}, "sites": [["Mg", "1a", 0, 0, 0], ["Mg", "2d", "1/3", "2/3", 0.3666], ["Sb", "2d", "1/3", "2/3", 0.7721]], "relaxed_in": "r²SCAN+rVV10", "starting_structure": "a measured one from the Crystallography Open Database"}, "notes_on_the_results": {"notes": ["Band gap by G₀W₀: 0.97 eV, indirect, from Γ to a point near k = (0.44, 0, 0.33). The least direct gap is 2.10 eV, at Γ. In r²SCAN+rVV10 the conduction-band bottom lies elsewhere, at K. G₀W₀ puts the band there 0.11 eV above its own bottom. Here k is in the reciprocal axes of the conventional cell.", "In HSE06, G₀W₀'s two edge states lie 0.62 eV apart. With bare exact exchange in place of HSE06's exchange and correlation they would lie 4.5 eV apart, so screening takes back 3.6 eV. The quasiparticles' weights Z are 0.78 at the top and 0.79 at the bottom.", "Convergence: 108 k-points, with the screening and the empty bands cut off at 100 eV, give an unconverged 0.84 eV. Extrapolating the mesh, from 48 and 108 points, changes that by +0.04 eV. Extrapolating the basis, by runs with harder PAW files and cutoffs of up to 260 eV on a coarser mesh, from r²SCAN, and by a remainder that is fitted to higher cutoffs in small cells, changes it by +0.08 eV. An edge lies between the mesh's points, where the correction is interpolated. The numerical error is about ±0.10 eV, mostly from interpolating between the mesh's k-points.", "Spin–orbit coupling narrows r²SCAN's gap by 0.12 eV."], "on_the_method": {"caveats": ["An edge lies between the mesh's points, where the correction is interpolated. The numerical error is about ±0.10 eV, mostly from interpolating between the mesh's k-points."], "uncertainty_of_the_calculation": {"band gap": "0.1 eV"}}}, "run_times": {"this_calculation": ["G₀W₀@HSE06 quasiparticle energies with their ground state (5 atoms, 48 k-points, 324 bands, 100 eV screening cutoff): 2.7 min on 4 vCPUs (AMD EPYC).", "G₀W₀@HSE06 quasiparticle energies with their ground state (5 atoms, 108 k-points, 324 bands, 100 eV screening cutoff): 3.0 min on 16 vCPUs (AMD EPYC).", "G₀W₀@r²SCAN quasiparticle energies with their ground state, 4 runs (5 atoms, 9 k-points): from 8 s (324 bands, 100 eV screening cutoff) to 2.7 min (1,270 bands, 260 eV screening cutoff) on 4 vCPUs (AMD EPYC), summing to 3.8 min.", "r²SCAN+rVV10 single point with band energies (5 atoms, 240 k-points, bands at 25 k-points): 5 s on 4 vCPUs (AMD EPYC).", "r²SCAN single point, 2 runs (5 atoms): 3 s (100 k-points) and 3 s (320 k-points) on 4 vCPUs (Intel Xeon).", "r²SCAN single point with band energies, 4 runs (5 atoms, 240 k-points): from 3 s (bands at 1 k-point) to 10 s (bands at 118 k-points) on 4 vCPUs, summing to 23 s.", "r²SCAN+SOC single point with band energies (5 atoms, 144 k-points, with a search for the band edges over many further k-points): 28 s on 16 vCPUs (AMD EPYC).", "Together these used 84 vCPU-minutes."]}}